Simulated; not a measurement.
{"formula": "SrZn", "space_group": "Pm-3m", "property": "plasma frequency and Fermi velocity", "method": {"name": "r²SCAN", "program": "The DFT code and BoltzTraP2 26.3.1", "known_error": "In our tests on 28 metals, its plasma frequencies missed the measured ones by 13% in the median and were mostly too high, most of all in the magnets Fe and FeSn, at 1.7 and 2.6 times the measured."}, "notes": ["BoltzTraP2 interpolated the bands from 140 irreducible k-points. The sums over the Fermi surface are at 300 K, without spin–orbit coupling. The plasma frequency is Drude's, unscreened. All electrons are taken to have one mean free path λ, which isn't calculated. Correlations that make electrons heavier are left out."], "caution": "The crystal's structure or ground state is in some doubt; see the notes after the results.", "values": {"plasma_frequency_eV": 5.15, "rms_fermi_velocity_1e5_m_per_s": 6.71, "resistivity_times_mean_free_path_1e-16_ohm_m2": 14.0}, "structure": {"cell": {"a": 3.884}, "sites": [["Sr", "1a", 0, 0, 0], ["Zn", "1b", 0.5, 0.5, 0.5]], "relaxed_in": "r²SCAN", "starting_structure": "a calculated one from the Alexandria database"}, "ground_state": {"method": "r²SCAN", "program": "dft", "energy_above_hull_meV_per_atom": 39, "magnetic_order": "none"}, "notes_on_the_results": {"notes": ["On their own k-mesh, these sums have 0.66 states per eV and atom at the Fermi level.", "The remaining notes are on the crystal's structure and ground state.", "The crystal lies 39 meV per atom above another structure of this formula, one from the Materials Project in space group Pnma."]}, "run_times": {"this_property": ["r²SCAN single point with band energies, 3 runs (2 atoms, 686 k-points): from 6 s (bands at 60 k-points) to 9 s (bands at 320 k-points) on 4 vCPUs (Intel Xeon), summing to 23 s.", "BoltzTraP2, band interpolation and Boltzmann transport, 2 runs (2 atoms, 3 bands): 8 s (140 irreducible k-points) and 10 s (60 irreducible k-points) on 4 vCPUs (Intel Xeon).", "Together these used 2.7 vCPU-minutes."]}}